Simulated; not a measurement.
{"formula": "C32H20Cu2Mo4N4O17", "space_group": "P-1", "property": "magnetic ground state among collinear orders", "method": {"name": "r²SCAN+rVV10", "program": "dft", "known_error": "On insulators without a U in our tests, it told rightly whether a magnet has a net moment or is an antiferromagnet in 124 of 135, missed measured ordered moments by 0.4 μB on average, and gave an order to 9 of 22 that really have none. Its competing phases and elements may have used any of our builds. Put on one zero, their energies agreed within 0.13 meV per atom in nine of ten, but about one magnetic run in fifty ended in another state."}, "notes": ["The moments are spins alone, and a site's is that within a sphere whose radius is about 0.4 of its atom's shortest bond.", "A label such as N1 counts that element's sites, in the structure's order.", "r²SCAN binds monovalent Cu in oxides too weakly against divalent Cu and the metal, by about 0.1 eV for each Cu atom in our test against measurement. So it makes Cu₂O unstable against CuO and Cu, though the real one is stable.", "Without a U, the gap in r²SCAN+rVV10 of a compound with moments on an open d shell can be several times too narrow."], "caution": "Some of these results are doubtful; see the notes after them.", "structure": {"cell": {"a": 7.386, "b": 10.142, "c": 11.393, "alpha": 78.69, "beta": 87.56, "gamma": 84.25}, "sites": [["N", "2i", 0.1284, 0.4811, 0.6678], ["N", "2i", 0.1703, 0.2618, 0.5741], ["H", "2i", 0.0533, 0.5735, 0.8096], ["H", "2i", 0.1556, 0.7953, 0.7112], ["H", "2i", 0.1508, 0.0589, 0.595], ["H", "2i", 0.2031, 0.4202, 0.0763], ["H", "2i", 0.2878, 0.8221, 0.5013], ["H", "2i", 0.3091, 0.0429, 0.3956], ["H", "2i", 0.4016, 0.709, 0.3295], ["H", "2i", 0.4181, 0.2474, 0.2702], ["H", "2i", 0.4591, 0.5, 0.2494], ["H", "2i", 0.4417, 0.2625, 0.0113], ["Cu", "2i", 0.0631, 0.294, 0.7335], ["Mo", "2i", 0.1333, 0.9958, 0.1384], ["Mo", "2i", 0.4355, 0.0533, 0.8599], ["C", "2i", 0.1129, 0.5878, 0.72], ["C", "2i", 0.17, 0.7128, 0.6629], ["C", "2i", 0.2, 0.146, 0.5359], ["C", "2i", 0.2048, 0.4932, 0.5565], ["C", "2i", 0.2283, 0.686, 0.0881], ["C", "2i", 0.2307, 0.3742, 0.507], ["C", "2i", 0.2428, 0.7268, 0.5483], ["C", "2i", 0.2648, 0.6146, 0.492], ["C", "2i", 0.2892, 0.1379, 0.4263], ["C", "2i", 0.3219, 0.3758, 0.3956], ["C", "2i", 0.3325, 0.4558, 0.0426], ["C", "2i", 0.3492, 0.2524, 0.3555], ["C", "2i", 0.3539, 0.6152, 0.3782], ["C", "2i", 0.3636, 0.5904, 0.037], ["C", "2i", 0.3844, 0.4997, 0.3333], ["C", "2i", 0.4679, 0.3663, 0.0065], ["O", "1a", 0, 0, 0], ["O", "2i", -0.0109, 0.1169, 0.7583], ["O", "2i", 0.0729, 0.1512, 0.1697], ["O", "2i", 0.0819, 0.6417, 0.136], ["O", "2i", 0.2747, 0.8024, 0.0844], ["O", "2i", 0.3315, 0.2137, 0.8045], ["O", "2i", 0.317, 0.939, 0.8132], ["O", "2i", 0.3533, 0.9497, 0.2372], ["O", "2i", 0.3547, 0.0506, 0.0257]], "relaxed_in": "r²SCAN+rVV10", "starting_structure": "a measured one from the Crystallography Open Database"}, "values": {"magnetic_order": "ferromagnetic", "kind_of_order_is_decided_in_this_method": false, "net_moment_μB_per_formula_unit": 2.0, "magnetisation_T": 0.028, "site_moments_μB": {"N1": 0.05, "N2": 0.06, "Cu": 0.66, "O2": 0.06, "O4": 0.05}, "list_of_orders": [{"order": "spins opposed in none of the Cu–Cu pairs at 6.13 Å, all at 7.39 Å, all at 7.73 Å and none at 7.99 Å", "energy_meV_per_magnetic_atom": -0.1}, {"order": "spins opposed in none of the Cu–Cu pairs at 6.13 Å, all at 7.39 Å, all at 7.73 Å and all at 7.99 Å", "energy_meV_per_magnetic_atom": -0.1}, {"order": "spins opposed in none of the Cu–Cu pairs at 6.13 Å, none at 7.39 Å, all at 7.73 Å and none at 7.99 Å", "energy_meV_per_magnetic_atom": -0.1}, {"order": "spins opposed in all of the Cu–Cu pairs at 6.13 Å, none at 7.39 Å, all at 7.73 Å and none at 7.99 Å", "energy_meV_per_magnetic_atom": -0.1}, {"order": "parallel spins", "energy_meV_per_magnetic_atom": 0}]}, "ground_state": {"method": "r²SCAN+rVV10", "program": "dft", "energy_above_hull_meV_per_atom": 191}, "notes_on_the_results": {"notes": ["By their coarse meshes of k-points, the list's energies can be several meV off.", "The lowest orders that were compared lie within 1 meV per magnetic atom of each other, so in this method the crystal would order only below about 10 K, if at all, unless other pairs of spins couple more strongly.", "The magnetic order is undecided, since the lowest states are too close to rank with confidence. One of them has opposed spins and no net moment, and the values are for another.", "No state is clearly lower than this one, of those found from 17 collinear starts. The list's distances and energies, per Cu, are from rougher runs with fewer k-points, on the structure relaxed from parallel spins. With the two compared states relaxed and with the full k-points, the lowest of them lies 0.1 meV per Cu below this state, which is too little to count. The gap depends on the order: in r²SCAN+rVV10 and on the same k-points, another state, with opposed spins and no net moment, has a gap that is 0.07 eV wider. The list leaves out further states, from −0.1 up."]}}